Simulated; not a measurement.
{"formula": "ThCo", "space_group": "Cmcm", "property": "surface energy and work function", "of": {"face": "(0 0 1)", "termination": "ThCo, with ThCo at 1.97 Å beneath it as cut"}, "method": {"name": "r²SCAN on a slab", "program": "dft", "known_error": "In our r²SCAN tests, work functions were 0.2 eV too low on average and up to 0.7 (37 faces of 16 crystals), and five elements' mean surface energies within 21% of measurement; compounds' are untested."}, "notes": ["The slab has no spin, so any moment that Co would take up at the face is left out.", "The surface stress is rough: in our test on one face of a metal, it went from 0.8 to 1.9 N/m with the mesh and the thickness.", "The slab is bare and stoichiometric. A learned potential (PET-OMat) chose its cut and starting positions, from which r²SCAN relaxed it. A reconstruction may have been missed, and no other thickness was tried.", "The values leave out spin–orbit coupling."], "caution": "The crystal's structure or ground state is in some doubt; see the notes after the results.", "structure": {"cell": {"a": 3.691, "b": 11.252, "c": 3.933}, "sites": [["Th", "4c", 0, 0.1322, 0.25], ["Co", "4c", 0, 0.4088, 0.25]], "relaxed_in": "r²SCAN", "starting_structure": "a measured one from the Crystallography Open Database", "slab": {"atoms": 16, "thickness_A": 15.7, "surface_cell": {"a": 3.69, "b": 5.92, "gamma": 108.2}}}, "values": {"surface_energy_J_per_m2": 1.55, "work_function_eV": 3.3, "tensile_surface_stress_averaged_over_directions_N_per_m": 1.6, "outer_atoms_move_out_from_slab_middle_A": {"Th": -0.04, "Co": -0.27}}, "ground_state": {"method": "r²SCAN", "program": "dft", "energy_above_hull_meV_per_atom": 0, "magnetic_order": "none"}, "notes_on_the_results": {"notes": ["The cut breaks 19.3 Th–Co (2.74 Å), 14.4 Th–Th (3.57 to 3.78 Å) and 4.8 Co–Co (2.84 Å) bonds per nm², for the two new faces together.", "The remaining notes are on the crystal's structure and ground state.", "Only estimates put some other structures of this formula higher, so one may still be lower. They rest partly on a stored DFT result in the DFT code's r²SCAN, and partly on structures that a learned potential relaxed, and DFT didn't."]}, "run_times": {"this_property": ["The learned potential PET-OMat, first guess at the structure, which DFT may not use (4 atoms): 9 s on 4 vCPUs (AMD EPYC).", "The learned potential PET-OMat, screening and relaxations of candidate slabs, 3 runs (at most 112 atoms): from 29 s (1 face) to 70 s (12 faces) on 16 vCPUs (AMD EPYC), summing to 2.4 min.", "r²SCAN relaxation in a fixed cell (12 atoms, 100 k-points, cell with vacuum, 5 steps): 52 s on 4 vCPUs (Intel Xeon).", "r²SCAN single point, 2 runs: 22 s (4 atoms, 2,520 k-points) and 1.9 min (12 atoms, 210 k-points, cell with vacuum) on 4 vCPUs (AMD EPYC).", "r²SCAN relaxation in a fixed cell, 2 runs (16 atoms, cell with vacuum): 27 s (100 k-points, 5 steps) and 35 s (70 k-points, 6 steps) on 16 vCPUs (AMD EPYC).", "r²SCAN single point, 3 runs: from 12 s (4 atoms, 3,825 k-points) to 35 s (16 atoms, 140 k-points, cell with vacuum) on 16 vCPUs (AMD EPYC), summing to 82 s.", "r²SCAN single point (4 atoms, 2,660 k-points): 56 s on 4 vCPUs (AMD EPYC).", "Together these used 93 vCPU-minutes.", "These runs were for 3 cuts of its faces together."]}}